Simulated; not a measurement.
{"formula": "RbAgMn2Br6", "space_group": "C2/c", "property": "magnetic ground state among collinear orders", "method": {"name": "r²SCAN+U+rVV10 (U = 1.7 eV on Mn)", "program": "dft", "known_error": "On oxides and halides with a U in our tests, it told rightly whether a magnet has a net moment or is an antiferromagnet in 158 of 184, missed measured ordered moments by 0.3 μB on average, and gave an order to 10 of 11 that really have none. Its competing phases and elements may have used any of our builds. Put on one zero, their energies agreed within 0.13 meV per atom in nine of ten, but about one magnetic run in fifty ended in another state."}, "notes": ["The moments are spins alone, and a site's is that within a sphere whose radius is about 0.4 of its atom's shortest bond.", "In our tests on five chlorides and bromides, the gap in r²SCAN with a U was up to 1.5 eV too narrow."], "caution": "Some of these results are doubtful; see the notes after them.", "values": {"magnetic_order": "antiferromagnetic", "kind_of_order_is_decided_in_this_method": true, "net_moment_μB_per_formula_unit": 0.0, "site_moments_μB": {"Mn": [4.42, -4.42]}, "list_of_orders": [{"order": "the ground state's order (spins opposed in all of the Mn–Mn pairs at 4.23 Å, none at 5.43 Å and none at 6.29 Å)", "energy_meV_per_magnetic_atom": -11.8}, {"order": "spins opposed in all of the Mn–Mn pairs at 4.23 Å, all at 5.43 Å and all at 6.29 Å", "energy_meV_per_magnetic_atom": -11.4}, {"order": "spins opposed in all of the Mn–Mn pairs at 4.23 Å, none at 5.43 Å and all at 6.29 Å", "energy_meV_per_magnetic_atom": -11.4}, {"order": "spins opposed in all of the Mn–Mn pairs at 4.23 Å, all at 5.43 Å and none at 6.29 Å", "energy_meV_per_magnetic_atom": -11.2}, {"order": "parallel spins", "energy_meV_per_magnetic_atom": 0}]}, "structure": {"cell": {"a": 14.478, "b": 12.43, "c": 7.885, "beta": 111.8}, "sites": [["Rb", "4e", 0, 0.1614, 0.25], ["Ag", "4e", 0, 0.8121, 0.25], ["Mn", "8f", 0.1871, 0.4387, 0.2142], ["Br", "8f", 0.1269, 0.0511, 0.6584], ["Br", "8f", 0.139, 0.2657, 0.0452], ["Br", "8f", 0.1235, 0.4113, 0.4771]], "relaxed_in": "r²SCAN+U+rVV10 (U = 1.7 eV on Mn)", "starting_structure": "a calculated one from the Alexandria database"}, "ground_state": {"method": "r²SCAN+U+rVV10", "program": "dft", "energy_above_hull_meV_per_atom": 103}, "notes_on_the_results": {"notes": ["By their coarse meshes of k-points, the list's energies can be several meV off.", "The crystal's relaxation moved far from the starting structure.", "Spins are opposed in all of the Mn–Mn pairs at 4.23 Å and in none at 5.43 Å. The spins form (110) layers 1.1 to 4.6 Å apart, two up and two down.", "This is the lowest state found from 14 collinear starts. The list's distances and energies, per Mn, are from rougher runs with fewer k-points, on the structure relaxed from parallel spins. With the full k-points, and relaxed only where that promised a gain, this state lies 11.7 meV per Mn below parallel spins. Relaxing this order promised next to no gain, so its structure is the one to which the parallel start relaxed. The list leaves out further states, from −6.0 up."]}}